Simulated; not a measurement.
{"series": "Short-range repulsion between Co and another atom", "what_changes": "the other atom's element", "about": "These values are gathered from the members' own records, and the series may have further members that aren't given here. A pair of members is compared in the methods that have both. The methods disagree on it if two put it in opposite orders, each by more than any stated margin, and it's otherwise too close to tell if one is within that margin. Signs are counted likewise. A percentage is null where the mean size is within the margin. Agreement between methods doesn't show that they're right.", "quantities": [{"quantity": "the closest approach at 10 eV, in Å", "methods_and_checks": [{"for": ["H", "He", "Li", "Be", "B", "C", "N", "O", "F", "Ne", "Na", "Mg", "Al", "Si", "P", "S", "Cl", "Ar", "K", "Ca", "Sc", "Ti", "V", "Cr", "Mn", "Fe", "Co", "Ni", "Cu", "Zn", "Ge", "As", "Se", "Br", "Kr", "Rb", "Sr", "Y", "Zr", "Nb", "Mo", "Ru", "Rh", "Pd", "Ag", "Cd", "In", "Sn", "Sb", "Te", "I", "Xe", "Cs", "Ba", "La", "Lu", "Hf", "Ta", "W", "Re", "Os", "Ir", "Pt", "Au", "Hg", "Tl", "Pb", "Bi"], "about": "All-electron calculations in PySCF, spin-unrestricted, with scalar relativity (spin-free X2C), Gaussian nuclei, density fitting and no spin–orbit coupling. The basis is Dyall's uncontracted all-electron triple-zeta one, to which we added even-tempered diffuse functions, and d and f functions in its gaps. It has no counterpoise correction. Of the functionals, r²SCAN is the main one, and only ωB97M-V has a term for dispersion. At each distance r²SCAN searched the spins and the numbers of filled σ, π, δ and φ orbitals, in the like double-zeta basis, with real orbitals and the symmetry C2v. It moved one electron at a time, tried the neighbouring distances' configurations and orbitals, and tried opposite spins on the two atoms. The other methods ranked up to twelve of its configurations within 2 eV of its lowest, in that basis. Its own lowest few and each of theirs were then run in the triple-zeta basis, where each method gives its lowest. They all start from r²SCAN's orbitals, so they can miss a state that it puts higher or lacks, as where Hartree–Fock would part the two spins further, or slide into another of the same symmetry. No solution's stability was tested, so one may be a saddle point, and too high. For each free atom, up to eight within 2 eV were run in every method. A d-block atom was also run from every high-spin filling of its s and d orbitals, and of their hybrids. Under about 100 eV, Hartree–Fock then made a like search of its own for the pair, and gives the lower of its two results. MP2 and CCSD(T) weren't run on that search's states. The turning point of a head-on collision with that energy in the centre-of-mass frame, by interpolating each method's energies. MP2 and CCSD(T) freeze the inner shells of heavy pairs. Hartree–Fock has no correlation, so it's also tallied apart. Pairs of noble gases missed our check against 26 curves of 14 pairs, which were fitted to the scattering of fast beams between 1954 and 1974, and mostly come from one review (Leonas, Sov. Phys. Usp. 15, 266 (1973)). At the middles of those curves, from 0.4 to 78 eV, r²SCAN's closest approach is off by a mean 5.4% (the mark was 5%, the signed mean is +3.7% and the worst 13%), CCSD(T)'s by 5.4% and the ZBL formula's by 9.7%. In its changes between pairs, of a mean 0.61 Å, r²SCAN is off by 21% (the mark was a third), with the right sign in 219 of the 222 over 0.1 Å. Other pairs are unchecked."}, {"for": ["Tc"], "about": "All-electron calculations in PySCF, spin-unrestricted, with scalar relativity (spin-free X2C), Gaussian nuclei, density fitting and no spin–orbit coupling. The basis is Dyall's uncontracted all-electron triple-zeta one, to which we added even-tempered diffuse functions, and d and f functions in its gaps. It has no counterpoise correction. Of the functionals, r²SCAN is the main one, and only ωB97M-V has a term for dispersion. At each distance r²SCAN searched the spins and the numbers of filled σ, π, δ and φ orbitals, in the like double-zeta basis, with real orbitals and the symmetry C2v. It moved one electron at a time, tried the neighbouring distances' configurations and orbitals, and tried opposite spins on the two atoms. The other methods ranked up to twelve of its configurations within 2 eV of its lowest, in that basis. Its own lowest few and each of theirs were then run in the triple-zeta basis, where each method gives its lowest. They all start from r²SCAN's orbitals, so they can miss a state that it puts higher or lacks, as where Hartree–Fock would part the two spins further, or slide into another of the same symmetry. No solution's stability was tested, so one may be a saddle point, and too high. For each free atom, up to eight within 2 eV were run in every method. A d-block atom was also run from every high-spin filling of its s and d orbitals, and of their hybrids. Under about 100 eV, Hartree–Fock then made a like search of its own for the pair, and gives the lower of its two results. MP2 and CCSD(T) weren't run on that search's states. Since r²SCAN doesn't keep Tc's d⁵s², every method, with MP2 and CCSD(T), was also run under about 15 eV from the free atoms' Hartree–Fock orbitals, with Tc in that state and any spins opposed, and gives its lowest result. The turning point of a head-on collision with that energy in the centre-of-mass frame, by interpolating each method's energies. MP2 and CCSD(T) freeze the inner shells of heavy pairs. Hartree–Fock has no correlation, so it's also tallied apart. Pairs of noble gases missed our check against 26 curves of 14 pairs, which were fitted to the scattering of fast beams between 1954 and 1974, and mostly come from one review (Leonas, Sov. Phys. Usp. 15, 266 (1973)). At the middles of those curves, from 0.4 to 78 eV, r²SCAN's closest approach is off by a mean 5.4% (the mark was 5%, the signed mean is +3.7% and the worst 13%), CCSD(T)'s by 5.4% and the ZBL formula's by 9.7%. In its changes between pairs, of a mean 0.61 Å, r²SCAN is off by 21% (the mark was a third), with the right sign in 219 of the 222 over 0.1 Å. Other pairs are unchecked."}], "members": [{"member": "H", "r²SCAN": 0.791, "LDA": 0.772, "PBE0": 0.789, "ωB97M-V": 0.791, "Hartree–Fock": 0.847, "MP2": 0.784, "CCSD(T)": 0.789}, {"member": "He", "r²SCAN": 0.962, "LDA": 0.933, "PBE0": 0.967, "ωB97M-V": 0.97, "Hartree–Fock": 1.048, "MP2": 0.97, "CCSD(T)": 0.975}, {"member": "Li", "r²SCAN": 1.041, "LDA": 1.0, "PBE0": 1.052, "ωB97M-V": 1.055, "Hartree–Fock": 1.15, "MP2": 1.05, "CCSD(T)": 1.054}, {"member": "Be", "r²SCAN": 1.078, "LDA": 1.041, "PBE0": 1.088, "ωB97M-V": 1.094, "Hartree–Fock": 1.216, "MP2": 1.069, "CCSD(T)": 1.096}, {"member": "B", "r²SCAN": 1.035, "LDA": 1.001, "PBE0": 1.042, "ωB97M-V": 1.043, "Hartree–Fock": 1.15, "MP2": 1.004, "CCSD(T)": 1.046}, {"member": "C", "r²SCAN": 1.017, "LDA": 0.988, "PBE0": 1.022, "ωB97M-V": 1.025, "Hartree–Fock": 1.145, "MP2": 0.996, "CCSD(T)": 1.026}, {"member": "N", "r²SCAN": 1.058, "LDA": 1.024, "PBE0": 1.064, "ωB97M-V": 1.067, "Hartree–Fock": 1.191, "MP2": 1.037, "CCSD(T)": 1.065}, {"member": "O", "r²SCAN": 1.081, "LDA": 1.054, "PBE0": 1.089, "ωB97M-V": 1.094, "Hartree–Fock": 1.185, "MP2": 1.08, "CCSD(T)": 1.096}, {"member": "F", "r²SCAN": 1.138, "LDA": 1.111, "PBE0": 1.144, "ωB97M-V": 1.149, "Hartree–Fock": 1.21, "MP2": 1.143, "CCSD(T)": 1.149}, {"member": "Ne", "r²SCAN": 1.294, "LDA": 1.265, "PBE0": 1.303, "ωB97M-V": 1.304, "Hartree–Fock": 1.348, "MP2": 1.312, "CCSD(T)": 1.309}, {"member": "Na", "r²SCAN": 1.337, "LDA": 1.304, "PBE0": 1.347, "ωB97M-V": 1.35, "Hartree–Fock": 1.43, "MP2": 1.347, "CCSD(T)": 1.349}, {"member": "Mg", "r²SCAN": 1.379, "LDA": 1.339, "PBE0": 1.398, "ωB97M-V": 1.408, "Hartree–Fock": 1.486, "MP2": 1.359, "CCSD(T)": 1.404}, {"member": "Al", "r²SCAN": 1.343, "LDA": 1.299, "PBE0": 1.357, "ωB97M-V": 1.362, "Hartree–Fock": 1.477, "MP2": 1.278, "CCSD(T)": 1.361}, {"member": "Si", "r²SCAN": 1.315, "LDA": 1.274, "PBE0": 1.33, "ωB97M-V": 1.332, "Hartree–Fock": 1.452, "MP2": 1.266, "CCSD(T)": 1.326}, {"member": "P", "r²SCAN": 1.316, "LDA": 1.274, "PBE0": 1.33, "ωB97M-V": 1.329, "Hartree–Fock": 1.455, "MP2": 1.276, "CCSD(T)": 1.325}, {"member": "S", "r²SCAN": 1.312, "LDA": 1.274, "PBE0": 1.322, "ωB97M-V": 1.326, "Hartree–Fock": 1.416, "MP2": 1.305, "CCSD(T)": 1.326}, {"member": "Cl", "r²SCAN": 1.333, "LDA": 1.297, "PBE0": 1.343, "ωB97M-V": 1.349, "Hartree–Fock": 1.436, "MP2": 1.327, "CCSD(T)": 1.347}, {"member": "Ar", "r²SCAN": 1.431, "LDA": 1.388, "PBE0": 1.442, "ωB97M-V": 1.45, "Hartree–Fock": 1.567, "MP2": 1.423, "CCSD(T)": 1.455}, {"member": "K", "r²SCAN": 1.385, "LDA": 1.332, "PBE0": 1.404, "ωB97M-V": 1.413, "Hartree–Fock": 1.581, "MP2": 1.327, "CCSD(T)": 1.412}, {"member": "Ca", "r²SCAN": 1.31, "LDA": 1.272, "PBE0": 1.332, "ωB97M-V": 1.348, "Hartree–Fock": 1.569, "MP2": 1.266, "CCSD(T)": 1.346}, {"member": "Sc", "r²SCAN": 1.247, "LDA": 1.212, "PBE0": 1.262, "ωB97M-V": 1.274, "Hartree–Fock": 1.509, "MP2": 1.202, "CCSD(T)": 1.266}, {"member": "Ti", "r²SCAN": 1.244, "LDA": 1.205, "PBE0": 1.26, "ωB97M-V": 1.271, "Hartree–Fock": 1.514, "MP2": 1.192, "CCSD(T)": 1.262}, {"member": "V", "r²SCAN": 1.254, "LDA": 1.214, "PBE0": 1.269, "ωB97M-V": 1.277, "Hartree–Fock": 1.521, "MP2": 1.194, "CCSD(T)": 1.265}, {"member": "Cr", "r²SCAN": 1.289, "LDA": 1.241, "PBE0": 1.314, "ωB97M-V": 1.318, "Hartree–Fock": 1.547, "MP2": 1.221, "CCSD(T)": 1.299}, {"member": "Mn", "r²SCAN": 1.318, "LDA": 1.257, "PBE0": 1.351, "ωB97M-V": 1.367, "Hartree–Fock": 1.581, "MP2": 1.233, "CCSD(T)": 1.353}, {"member": "Fe", "r²SCAN": 1.314, "LDA": 1.26, "PBE0": 1.344, "ωB97M-V": 1.358, "Hartree–Fock": 1.549, "MP2": 1.218, "CCSD(T)": 1.348}, {"member": "Co", "r²SCAN": 1.325, "LDA": 1.274, "PBE0": 1.353, "ωB97M-V": 1.37, "Hartree–Fock": 1.54, "MP2": 1.251, "CCSD(T)": 1.351}, {"member": "Ni", "r²SCAN": 1.347, "LDA": 1.306, "PBE0": 1.367, "ωB97M-V": 1.379, "Hartree–Fock": 1.541, "MP2": 1.323, "CCSD(T)": 1.366}, {"member": "Cu", "r²SCAN": 1.403, "LDA": 1.371, "PBE0": 1.424, "ωB97M-V": 1.431, "Hartree–Fock": 1.51, "MP2": 1.424, "CCSD(T)": 1.427}, {"member": "Zn", "r²SCAN": 1.464, "LDA": 1.435, "PBE0": 1.485, "ωB97M-V": 1.495, "Hartree–Fock": 1.57, "MP2": 1.482, "CCSD(T)": 1.495}, {"member": "Ge", "r²SCAN": 1.424, "LDA": 1.385, "PBE0": 1.441, "ωB97M-V": 1.446, "Hartree–Fock": 1.544, "MP2": 1.374, "CCSD(T)": 1.435}, {"member": "As", "r²SCAN": 1.429, "LDA": 1.386, "PBE0": 1.446, "ωB97M-V": 1.45, "Hartree–Fock": 1.561, "MP2": 1.384, "CCSD(T)": 1.438}, {"member": "Se", "r²SCAN": 1.423, "LDA": 1.391, "PBE0": 1.433, "ωB97M-V": 1.439, "Hartree–Fock": 1.522, "MP2": 1.427, "CCSD(T)": 1.438}, {"member": "Br", "r²SCAN": 1.446, "LDA": 1.412, "PBE0": 1.455, "ωB97M-V": 1.462, "Hartree–Fock": 1.539, "MP2": 1.442, "CCSD(T)": 1.458}, {"member": "Kr", "r²SCAN": 1.534, "LDA": 1.492, "PBE0": 1.544, "ωB97M-V": 1.55, "Hartree–Fock": 1.666, "MP2": 1.521, "CCSD(T)": 1.552}, {"member": "Rb", "r²SCAN": 1.497, "LDA": 1.444, "PBE0": 1.513, "ωB97M-V": 1.521, "Hartree–Fock": 1.681, "MP2": 1.426, "CCSD(T)": 1.515}, {"member": "Sr", "r²SCAN": 1.439, "LDA": 1.401, "PBE0": 1.458, "ωB97M-V": 1.475, "Hartree–Fock": 1.673, "MP2": 1.385, "CCSD(T)": 1.467}, {"member": "Y", "r²SCAN": 1.38, "LDA": 1.345, "PBE0": 1.393, "ωB97M-V": 1.404, "Hartree–Fock": 1.608, "MP2": 1.335, "CCSD(T)": 1.392}, {"member": "Zr", "r²SCAN": 1.371, "LDA": 1.332, "PBE0": 1.381, "ωB97M-V": 1.389, "Hartree–Fock": 1.586, "MP2": 1.315, "CCSD(T)": 1.375}, {"member": "Nb", "r²SCAN": 1.378, "LDA": 1.337, "PBE0": 1.387, "ωB97M-V": 1.393, "Hartree–Fock": 1.599, "MP2": 1.322, "CCSD(T)": 1.38}, {"member": "Mo", "r²SCAN": 1.405, "LDA": 1.357, "PBE0": 1.42, "ωB97M-V": 1.423, "Hartree–Fock": 1.665, "MP2": 1.345, "CCSD(T)": 1.41}, {"member": "Tc", "r²SCAN": 1.405, "LDA": 1.353, "PBE0": 1.416, "ωB97M-V": 1.423, "Hartree–Fock": 1.659, "MP2": 1.339, "CCSD(T)": 1.414}, {"member": "Ru", "r²SCAN": 1.413, "LDA": 1.364, "PBE0": 1.428, "ωB97M-V": 1.433, "Hartree–Fock": 1.613, "MP2": 1.352, "CCSD(T)": 1.423}, {"member": "Rh", "r²SCAN": 1.434, "LDA": 1.389, "PBE0": 1.448, "ωB97M-V": 1.456, "Hartree–Fock": 1.602, "MP2": 1.398, "CCSD(T)": 1.446}, {"member": "Pd", "r²SCAN": 1.484, "LDA": 1.45, "PBE0": 1.501, "ωB97M-V": 1.519, "Hartree–Fock": 1.595, "MP2": 1.499, "CCSD(T)": 1.5}, {"member": "Ag", "r²SCAN": 1.558, "LDA": 1.523, "PBE0": 1.575, "ωB97M-V": 1.584, "Hartree–Fock": 1.646, "MP2": 1.563, "CCSD(T)": 1.577}, {"member": "Cd", "r²SCAN": 1.611, "LDA": 1.58, "PBE0": 1.628, "ωB97M-V": 1.637, "Hartree–Fock": 1.716, "MP2": 1.624, "CCSD(T)": 1.639}, {"member": "In", "r²SCAN": 1.591, "LDA": 1.554, "PBE0": 1.61, "ωB97M-V": 1.619, "Hartree–Fock": 1.704, "MP2": 1.583, "CCSD(T)": 1.616}, {"member": "Sn", "r²SCAN": 1.581, "LDA": 1.536, "PBE0": 1.596, "ωB97M-V": 1.603, "Hartree–Fock": 1.685, "MP2": 1.525, "CCSD(T)": 1.597}, {"member": "Sb", "r²SCAN": 1.582, "LDA": 1.532, "PBE0": 1.596, "ωB97M-V": 1.602, "Hartree–Fock": 1.707, "MP2": 1.523, "CCSD(T)": 1.59}, {"member": "Te", "r²SCAN": 1.561, "LDA": 1.529, "PBE0": 1.571, "ωB97M-V": 1.579, "Hartree–Fock": 1.666, "MP2": 1.561, "CCSD(T)": 1.577}, {"member": "I", "r²SCAN": 1.574, "LDA": 1.537, "PBE0": 1.583, "ωB97M-V": 1.59, "Hartree–Fock": 1.672, "MP2": 1.571, "CCSD(T)": 1.588}, {"member": "Xe", "r²SCAN": 1.636, "LDA": 1.592, "PBE0": 1.646, "ωB97M-V": 1.653, "Hartree–Fock": 1.781, "MP2": 1.599, "CCSD(T)": 1.651}, {"member": "Cs", "r²SCAN": 1.573, "LDA": 1.524, "PBE0": 1.591, "ωB97M-V": 1.598, "Hartree–Fock": 1.785, "MP2": 1.506, "CCSD(T)": 1.593}, {"member": "Ba", "r²SCAN": 1.497, "LDA": 1.462, "PBE0": 1.517, "ωB97M-V": 1.53, "Hartree–Fock": 1.74, "MP2": 1.47, "CCSD(T)": 1.53}, {"member": "La", "r²SCAN": 1.428, "LDA": 1.391, "PBE0": 1.443, "ωB97M-V": 1.449, "Hartree–Fock": 1.656, "MP2": 1.408, "CCSD(T)": 1.454}, {"member": "Lu", "r²SCAN": 1.414, "LDA": 1.379, "PBE0": 1.433, "ωB97M-V": 1.445, "Hartree–Fock": 1.636, "MP2": 1.371, "CCSD(T)": 1.431}, {"member": "Hf", "r²SCAN": 1.403, "LDA": 1.369, "PBE0": 1.419, "ωB97M-V": 1.428, "Hartree–Fock": 1.625, "MP2": 1.352, "CCSD(T)": 1.41}, {"member": "Ta", "r²SCAN": 1.409, "LDA": 1.374, "PBE0": 1.426, "ωB97M-V": 1.437, "Hartree–Fock": 1.618, "MP2": 1.358, "CCSD(T)": 1.42}, {"member": "W", "r²SCAN": 1.43, "LDA": 1.386, "PBE0": 1.446, "ωB97M-V": 1.449, "Hartree–Fock": 1.673, "MP2": 1.379, "CCSD(T)": 1.435}, {"member": "Re", "r²SCAN": 1.452, "LDA": 1.408, "PBE0": 1.474, "ωB97M-V": 1.488, "Hartree–Fock": 1.707, "MP2": 1.42, "CCSD(T)": 1.487}, {"member": "Os", "r²SCAN": 1.457, "LDA": 1.409, "PBE0": 1.473, "ωB97M-V": 1.486, "Hartree–Fock": 1.651, "MP2": 1.415, "CCSD(T)": 1.479}, {"member": "Ir", "r²SCAN": 1.471, "LDA": 1.429, "PBE0": 1.486, "ωB97M-V": 1.498, "Hartree–Fock": 1.631, "MP2": 1.447, "CCSD(T)": 1.495}, {"member": "Pt", "r²SCAN": 1.501, "LDA": 1.466, "PBE0": 1.519, "ωB97M-V": 1.531, "Hartree–Fock": 1.626, "MP2": 1.513, "CCSD(T)": 1.527}, {"member": "Au", "r²SCAN": 1.576, "LDA": 1.541, "PBE0": 1.593, "ωB97M-V": 1.604, "Hartree–Fock": 1.664, "MP2": 1.584, "CCSD(T)": 1.6}, {"member": "Hg", "r²SCAN": 1.657, "LDA": 1.628, "PBE0": 1.675, "ωB97M-V": 1.685, "Hartree–Fock": 1.756, "MP2": 1.659, "CCSD(T)": 1.688}, {"member": "Tl", "r²SCAN": 1.644, "LDA": 1.606, "PBE0": 1.662, "ωB97M-V": 1.671, "Hartree–Fock": 1.751, "MP2": 1.628, "CCSD(T)": 1.668}, {"member": "Pb", "r²SCAN": 1.64, "LDA": 1.593, "PBE0": 1.654, "ωB97M-V": 1.662, "Hartree–Fock": 1.738, "MP2": 1.579, "CCSD(T)": 1.653}, {"member": "Bi", "r²SCAN": 1.644, "LDA": 1.592, "PBE0": 1.657, "ωB97M-V": 1.663, "Hartree–Fock": 1.764, "MP2": 1.588, "CCSD(T)": 1.656}], "agreement": {"margin": 0.005, "all methods but Hartree–Fock": {"on_each_member's_sign": {"agree": 69, "disagree": 0}, "on_each_pair's_order": {"agree": 2137, "disagree": 104, "too_close_to_tell": 105}}, "all methods": {"on_each_member's_sign": {"agree": 69, "disagree": 0}, "on_each_pair's_order": {"agree": 1868, "disagree": 369, "too_close_to_tell": 109}}, "LDA against r²SCAN": {"on_each_member's_sign": {"agree": 69, "disagree": 0}, "on_each_pair's_order": {"agree": 2245, "disagree": 8, "too_close_to_tell": 93}, "mean_difference": -0.0394, "mean_absolute_difference_as_percent_of_the_mean_size": 2.8, "mean_absolute_difference_in_changes_between_members_as_percent_of_their_mean_size": 4.6}, "PBE0 against r²SCAN": {"on_each_member's_sign": {"agree": 69, "disagree": 0}, "on_each_pair's_order": {"agree": 2265, "disagree": 3, "too_close_to_tell": 78}, "mean_difference": 0.0148, "mean_absolute_difference_as_percent_of_the_mean_size": 1.1, "mean_absolute_difference_in_changes_between_members_as_percent_of_their_mean_size": 3.3}, "ωB97M-V against r²SCAN": {"on_each_member's_sign": {"agree": 69, "disagree": 0}, "on_each_pair's_order": {"agree": 2253, "disagree": 10, "too_close_to_tell": 83}, "mean_difference": 0.0226, "mean_absolute_difference_as_percent_of_the_mean_size": 1.6, "mean_absolute_difference_in_changes_between_members_as_percent_of_their_mean_size": 5.3}, "MP2 against r²SCAN": {"on_each_member's_sign": {"agree": 69, "disagree": 0}, "on_each_pair's_order": {"agree": 2174, "disagree": 76, "too_close_to_tell": 96}, "mean_difference": -0.0299, "mean_absolute_difference_as_percent_of_the_mean_size": 2.5, "mean_absolute_difference_in_changes_between_members_as_percent_of_their_mean_size": 17.6}, "CCSD(T) against r²SCAN": {"on_each_member's_sign": {"agree": 69, "disagree": 0}, "on_each_pair's_order": {"agree": 2248, "disagree": 6, "too_close_to_tell": 92}, "mean_difference": 0.0171, "mean_absolute_difference_as_percent_of_the_mean_size": 1.2, "mean_absolute_difference_in_changes_between_members_as_percent_of_their_mean_size": 5.0}, "Hartree–Fock against r²SCAN": {"on_each_member's_sign": {"agree": 69, "disagree": 0}, "on_each_pair's_order": {"agree": 1982, "disagree": 257, "too_close_to_tell": 107}, "mean_difference": 0.159, "mean_absolute_difference_as_percent_of_the_mean_size": 11.5, "mean_absolute_difference_in_changes_between_members_as_percent_of_their_mean_size": 37.1}}}, {"quantity": "the closest approach at 100 eV, in Å", "methods_and_checks": [{"for": ["H", "He", "Li", "Be", "B", "C", "N", "O", "F", "Ne", "Na", "Mg", "Al", "Si", "P", "S", "Cl", "Ar", "K", "Ca", "Sc", "Ti", "V", "Cr", "Mn", "Fe", "Co", "Ni", "Cu", "Zn", "Ge", "As", "Se", "Br", "Kr", "Rb", "Sr", "Y", "Zr", "Nb", "Mo", "Ru", "Rh", "Pd", "Ag", "Cd", "In", "Sn", "Sb", "Te", "I", "Xe", "Cs", "Ba", "La", "Lu", "Hf", "Ta", "W", "Re", "Os", "Ir", "Pt", "Au", "Hg", "Tl", "Pb", "Bi"], "about": "All-electron calculations in PySCF, spin-unrestricted, with scalar relativity (spin-free X2C), Gaussian nuclei, density fitting and no spin–orbit coupling. The basis is Dyall's uncontracted all-electron triple-zeta one, to which we added even-tempered diffuse functions, and d and f functions in its gaps. It has no counterpoise correction. Of the functionals, r²SCAN is the main one, and only ωB97M-V has a term for dispersion. At each distance r²SCAN searched the spins and the numbers of filled σ, π, δ and φ orbitals, in the like double-zeta basis, with real orbitals and the symmetry C2v. It moved one electron at a time, tried the neighbouring distances' configurations and orbitals, and tried opposite spins on the two atoms. The other methods ranked up to twelve of its configurations within 2 eV of its lowest, in that basis. Its own lowest few and each of theirs were then run in the triple-zeta basis, where each method gives its lowest. They all start from r²SCAN's orbitals, so they can miss a state that it puts higher or lacks, as where Hartree–Fock would part the two spins further, or slide into another of the same symmetry. No solution's stability was tested, so one may be a saddle point, and too high. For each free atom, up to eight within 2 eV were run in every method. A d-block atom was also run from every high-spin filling of its s and d orbitals, and of their hybrids. Under about 100 eV, Hartree–Fock then made a like search of its own for the pair, and gives the lower of its two results. MP2 and CCSD(T) weren't run on that search's states. The turning point of a head-on collision with that energy in the centre-of-mass frame, by interpolating each method's energies. MP2 and CCSD(T) freeze the inner shells of heavy pairs. Hartree–Fock has no correlation, so it's also tallied apart. Pairs of noble gases missed our check against 26 curves of 14 pairs, which were fitted to the scattering of fast beams between 1954 and 1974, and mostly come from one review (Leonas, Sov. Phys. Usp. 15, 266 (1973)). At the middles of those curves, from 0.4 to 78 eV, r²SCAN's closest approach is off by a mean 5.4% (the mark was 5%, the signed mean is +3.7% and the worst 13%), CCSD(T)'s by 5.4% and the ZBL formula's by 9.7%. In its changes between pairs, of a mean 0.61 Å, r²SCAN is off by 21% (the mark was a third), with the right sign in 219 of the 222 over 0.1 Å. Other pairs are unchecked."}, {"for": ["Tc"], "about": "All-electron calculations in PySCF, spin-unrestricted, with scalar relativity (spin-free X2C), Gaussian nuclei, density fitting and no spin–orbit coupling. The basis is Dyall's uncontracted all-electron triple-zeta one, to which we added even-tempered diffuse functions, and d and f functions in its gaps. It has no counterpoise correction. Of the functionals, r²SCAN is the main one, and only ωB97M-V has a term for dispersion. At each distance r²SCAN searched the spins and the numbers of filled σ, π, δ and φ orbitals, in the like double-zeta basis, with real orbitals and the symmetry C2v. It moved one electron at a time, tried the neighbouring distances' configurations and orbitals, and tried opposite spins on the two atoms. The other methods ranked up to twelve of its configurations within 2 eV of its lowest, in that basis. Its own lowest few and each of theirs were then run in the triple-zeta basis, where each method gives its lowest. They all start from r²SCAN's orbitals, so they can miss a state that it puts higher or lacks, as where Hartree–Fock would part the two spins further, or slide into another of the same symmetry. No solution's stability was tested, so one may be a saddle point, and too high. For each free atom, up to eight within 2 eV were run in every method. A d-block atom was also run from every high-spin filling of its s and d orbitals, and of their hybrids. Under about 100 eV, Hartree–Fock then made a like search of its own for the pair, and gives the lower of its two results. MP2 and CCSD(T) weren't run on that search's states. Since r²SCAN doesn't keep Tc's d⁵s², every method, with MP2 and CCSD(T), was also run under about 15 eV from the free atoms' Hartree–Fock orbitals, with Tc in that state and any spins opposed, and gives its lowest result. The turning point of a head-on collision with that energy in the centre-of-mass frame, by interpolating each method's energies. MP2 and CCSD(T) freeze the inner shells of heavy pairs. Hartree–Fock has no correlation, so it's also tallied apart. Pairs of noble gases missed our check against 26 curves of 14 pairs, which were fitted to the scattering of fast beams between 1954 and 1974, and mostly come from one review (Leonas, Sov. Phys. Usp. 15, 266 (1973)). At the middles of those curves, from 0.4 to 78 eV, r²SCAN's closest approach is off by a mean 5.4% (the mark was 5%, the signed mean is +3.7% and the worst 13%), CCSD(T)'s by 5.4% and the ZBL formula's by 9.7%. In its changes between pairs, of a mean 0.61 Å, r²SCAN is off by 21% (the mark was a third), with the right sign in 219 of the 222 over 0.1 Å. Other pairs are unchecked."}], "members": [{"member": "H", "r²SCAN": 0.423, "LDA": 0.421, "PBE0": 0.422, "ωB97M-V": 0.423, "Hartree–Fock": 0.425, "MP2": 0.422, "CCSD(T)": 0.422}, {"member": "He", "r²SCAN": 0.529, "LDA": 0.526, "PBE0": 0.529, "ωB97M-V": 0.53, "Hartree–Fock": 0.535, "MP2": 0.529, "CCSD(T)": 0.53}, {"member": "Li", "r²SCAN": 0.605, "LDA": 0.599, "PBE0": 0.605, "ωB97M-V": 0.606, "Hartree–Fock": 0.616, "MP2": 0.603, "CCSD(T)": 0.606}, {"member": "Be", "r²SCAN": 0.65, "LDA": 0.644, "PBE0": 0.65, "ωB97M-V": 0.652, "Hartree–Fock": 0.659, "MP2": 0.649, "CCSD(T)": 0.652}, {"member": "B", "r²SCAN": 0.674, "LDA": 0.669, "PBE0": 0.675, "ωB97M-V": 0.676, "Hartree–Fock": 0.684, "MP2": 0.674, "CCSD(T)": 0.676}, {"member": "C", "r²SCAN": 0.686, "LDA": 0.681, "PBE0": 0.686, "ωB97M-V": 0.687, "Hartree–Fock": 0.695, "MP2": 0.685, "CCSD(T)": 0.687}, {"member": "N", "r²SCAN": 0.702, "LDA": 0.697, "PBE0": 0.702, "ωB97M-V": 0.703, "Hartree–Fock": 0.709, "MP2": 0.7, "CCSD(T)": 0.702}, {"member": "O", "r²SCAN": 0.723, "LDA": 0.718, "PBE0": 0.723, "ωB97M-V": 0.725, "Hartree–Fock": 0.731, "MP2": 0.722, "CCSD(T)": 0.724}, {"member": "F", "r²SCAN": 0.763, "LDA": 0.756, "PBE0": 0.763, "ωB97M-V": 0.764, "Hartree–Fock": 0.773, "MP2": 0.762, "CCSD(T)": 0.764}, {"member": "Ne", "r²SCAN": 0.818, "LDA": 0.811, "PBE0": 0.818, "ωB97M-V": 0.82, "Hartree–Fock": 0.831, "MP2": 0.819, "CCSD(T)": 0.821}, {"member": "Na", "r²SCAN": 0.849, "LDA": 0.841, "PBE0": 0.849, "ωB97M-V": 0.85, "Hartree–Fock": 0.864, "MP2": 0.847, "CCSD(T)": 0.85}, {"member": "Mg", "r²SCAN": 0.869, "LDA": 0.862, "PBE0": 0.869, "ωB97M-V": 0.871, "Hartree–Fock": 0.881, "MP2": 0.868, "CCSD(T)": 0.871}, {"member": "Al", "r²SCAN": 0.875, "LDA": 0.869, "PBE0": 0.875, "ωB97M-V": 0.877, "Hartree–Fock": 0.886, "MP2": 0.874, "CCSD(T)": 0.876}, {"member": "Si", "r²SCAN": 0.876, "LDA": 0.87, "PBE0": 0.877, "ωB97M-V": 0.878, "Hartree–Fock": 0.888, "MP2": 0.875, "CCSD(T)": 0.878}, {"member": "P", "r²SCAN": 0.876, "LDA": 0.87, "PBE0": 0.877, "ωB97M-V": 0.878, "Hartree–Fock": 0.89, "MP2": 0.874, "CCSD(T)": 0.878}, {"member": "S", "r²SCAN": 0.878, "LDA": 0.871, "PBE0": 0.878, "ωB97M-V": 0.879, "Hartree–Fock": 0.891, "MP2": 0.874, "CCSD(T)": 0.879}, {"member": "Cl", "r²SCAN": 0.884, "LDA": 0.876, "PBE0": 0.884, "ωB97M-V": 0.885, "Hartree–Fock": 0.897, "MP2": 0.88, "CCSD(T)": 0.884}, {"member": "Ar", "r²SCAN": 0.9, "LDA": 0.893, "PBE0": 0.901, "ωB97M-V": 0.903, "Hartree–Fock": 0.916, "MP2": 0.897, "CCSD(T)": 0.902}, {"member": "K", "r²SCAN": 0.897, "LDA": 0.89, "PBE0": 0.899, "ωB97M-V": 0.9, "Hartree–Fock": 0.916, "MP2": 0.894, "CCSD(T)": 0.9}, {"member": "Ca", "r²SCAN": 0.891, "LDA": 0.885, "PBE0": 0.893, "ωB97M-V": 0.895, "Hartree–Fock": 0.908, "MP2": 0.89, "CCSD(T)": 0.895}, {"member": "Sc", "r²SCAN": 0.883, "LDA": 0.876, "PBE0": 0.884, "ωB97M-V": 0.886, "Hartree–Fock": 0.898, "MP2": 0.879, "CCSD(T)": 0.885}, {"member": "Ti", "r²SCAN": 0.883, "LDA": 0.876, "PBE0": 0.884, "ωB97M-V": 0.886, "Hartree–Fock": 0.899, "MP2": 0.879, "CCSD(T)": 0.886}, {"member": "V", "r²SCAN": 0.889, "LDA": 0.883, "PBE0": 0.89, "ωB97M-V": 0.891, "Hartree–Fock": 0.905, "MP2": 0.884, "CCSD(T)": 0.891}, {"member": "Cr", "r²SCAN": 0.897, "LDA": 0.89, "PBE0": 0.898, "ωB97M-V": 0.899, "Hartree–Fock": 0.912, "MP2": 0.893, "CCSD(T)": 0.898}, {"member": "Mn", "r²SCAN": 0.903, "LDA": 0.896, "PBE0": 0.904, "ωB97M-V": 0.906, "Hartree–Fock": 0.922, "MP2": 0.899, "CCSD(T)": 0.906}, {"member": "Fe", "r²SCAN": 0.906, "LDA": 0.899, "PBE0": 0.907, "ωB97M-V": 0.909, "Hartree–Fock": 0.923, "MP2": 0.901, "CCSD(T)": 0.908}, {"member": "Co", "r²SCAN": 0.914, "LDA": 0.908, "PBE0": 0.916, "ωB97M-V": 0.918, "Hartree–Fock": 0.932, "MP2": 0.91, "CCSD(T)": 0.917}, {"member": "Ni", "r²SCAN": 0.931, "LDA": 0.926, "PBE0": 0.933, "ωB97M-V": 0.935, "Hartree–Fock": 0.948, "MP2": 0.929, "CCSD(T)": 0.934}, {"member": "Cu", "r²SCAN": 0.952, "LDA": 0.948, "PBE0": 0.954, "ωB97M-V": 0.956, "Hartree–Fock": 0.963, "MP2": 0.955, "CCSD(T)": 0.956}, {"member": "Zn", "r²SCAN": 0.974, "LDA": 0.968, "PBE0": 0.976, "ωB97M-V": 0.977, "Hartree–Fock": 0.988, "MP2": 0.975, "CCSD(T)": 0.978}, {"member": "Ge", "r²SCAN": 0.99, "LDA": 0.985, "PBE0": 0.992, "ωB97M-V": 0.993, "Hartree–Fock": 1.003, "MP2": 0.991, "CCSD(T)": 0.993}, {"member": "As", "r²SCAN": 0.995, "LDA": 0.988, "PBE0": 0.997, "ωB97M-V": 0.998, "Hartree–Fock": 1.009, "MP2": 0.991, "CCSD(T)": 0.997}, {"member": "Se", "r²SCAN": 0.997, "LDA": 0.991, "PBE0": 0.999, "ωB97M-V": 1.0, "Hartree–Fock": 1.012, "MP2": 0.993, "CCSD(T)": 0.999}, {"member": "Br", "r²SCAN": 1.004, "LDA": 0.997, "PBE0": 1.005, "ωB97M-V": 1.006, "Hartree–Fock": 1.019, "MP2": 0.998, "CCSD(T)": 1.005}, {"member": "Kr", "r²SCAN": 1.016, "LDA": 1.009, "PBE0": 1.017, "ωB97M-V": 1.019, "Hartree–Fock": 1.031, "MP2": 1.012, "CCSD(T)": 1.018}, {"member": "Rb", "r²SCAN": 1.009, "LDA": 1.002, "PBE0": 1.01, "ωB97M-V": 1.011, "Hartree–Fock": 1.026, "MP2": 1.005, "CCSD(T)": 1.011}, {"member": "Sr", "r²SCAN": 1.003, "LDA": 0.997, "PBE0": 1.004, "ωB97M-V": 1.006, "Hartree–Fock": 1.018, "MP2": 1.0, "CCSD(T)": 1.006}, {"member": "Y", "r²SCAN": 0.995, "LDA": 0.989, "PBE0": 0.995, "ωB97M-V": 0.997, "Hartree–Fock": 1.008, "MP2": 0.991, "CCSD(T)": 0.996}, {"member": "Zr", "r²SCAN": 0.993, "LDA": 0.986, "PBE0": 0.993, "ωB97M-V": 0.995, "Hartree–Fock": 1.005, "MP2": 0.989, "CCSD(T)": 0.994}, {"member": "Nb", "r²SCAN": 0.996, "LDA": 0.989, "PBE0": 0.996, "ωB97M-V": 0.997, "Hartree–Fock": 1.009, "MP2": 0.991, "CCSD(T)": 0.996}, {"member": "Mo", "r²SCAN": 1.001, "LDA": 0.994, "PBE0": 1.002, "ωB97M-V": 1.002, "Hartree–Fock": 1.016, "MP2": 0.997, "CCSD(T)": 1.002}, {"member": "Tc", "r²SCAN": 1.004, "LDA": 0.997, "PBE0": 1.004, "ωB97M-V": 1.006, "Hartree–Fock": 1.019, "MP2": 1.001, "CCSD(T)": 1.006}, {"member": "Ru", "r²SCAN": 1.009, "LDA": 1.001, "PBE0": 1.009, "ωB97M-V": 1.01, "Hartree–Fock": 1.021, "MP2": 1.005, "CCSD(T)": 1.009}, {"member": "Rh", "r²SCAN": 1.017, "LDA": 1.011, "PBE0": 1.018, "ωB97M-V": 1.019, "Hartree–Fock": 1.03, "MP2": 1.014, "CCSD(T)": 1.019}, {"member": "Pd", "r²SCAN": 1.036, "LDA": 1.03, "PBE0": 1.037, "ωB97M-V": 1.04, "Hartree–Fock": 1.049, "MP2": 1.033, "CCSD(T)": 1.038}, {"member": "Ag", "r²SCAN": 1.061, "LDA": 1.054, "PBE0": 1.063, "ωB97M-V": 1.065, "Hartree–Fock": 1.076, "MP2": 1.059, "CCSD(T)": 1.064}, {"member": "Cd", "r²SCAN": 1.085, "LDA": 1.078, "PBE0": 1.087, "ωB97M-V": 1.089, "Hartree–Fock": 1.1, "MP2": 1.087, "CCSD(T)": 1.09}, {"member": "In", "r²SCAN": 1.094, "LDA": 1.087, "PBE0": 1.095, "ωB97M-V": 1.097, "Hartree–Fock": 1.109, "MP2": 1.094, "CCSD(T)": 1.098}, {"member": "Sn", "r²SCAN": 1.097, "LDA": 1.09, "PBE0": 1.098, "ωB97M-V": 1.1, "Hartree–Fock": 1.113, "MP2": 1.098, "CCSD(T)": 1.101}, {"member": "Sb", "r²SCAN": 1.099, "LDA": 1.091, "PBE0": 1.1, "ωB97M-V": 1.102, "Hartree–Fock": 1.118, "MP2": 1.098, "CCSD(T)": 1.102}, {"member": "Te", "r²SCAN": 1.097, "LDA": 1.089, "PBE0": 1.098, "ωB97M-V": 1.1, "Hartree–Fock": 1.116, "MP2": 1.094, "CCSD(T)": 1.1}, {"member": "I", "r²SCAN": 1.095, "LDA": 1.087, "PBE0": 1.096, "ωB97M-V": 1.098, "Hartree–Fock": 1.114, "MP2": 1.091, "CCSD(T)": 1.098}, {"member": "Xe", "r²SCAN": 1.099, "LDA": 1.091, "PBE0": 1.101, "ωB97M-V": 1.103, "Hartree–Fock": 1.12, "MP2": 1.098, "CCSD(T)": 1.104}, {"member": "Cs", "r²SCAN": 1.085, "LDA": 1.078, "PBE0": 1.087, "ωB97M-V": 1.089, "Hartree–Fock": 1.108, "MP2": 1.083, "CCSD(T)": 1.09}, {"member": "Ba", "r²SCAN": 1.07, "LDA": 1.063, "PBE0": 1.073, "ωB97M-V": 1.075, "Hartree–Fock": 1.092, "MP2": 1.072, "CCSD(T)": 1.077}, {"member": "La", "r²SCAN": 1.052, "LDA": 1.044, "PBE0": 1.054, "ωB97M-V": 1.055, "Hartree–Fock": 1.074, "MP2": 1.053, "CCSD(T)": 1.058}, {"member": "Lu", "r²SCAN": 1.033, "LDA": 1.028, "PBE0": 1.035, "ωB97M-V": 1.037, "Hartree–Fock": 1.048, "MP2": 1.028, "CCSD(T)": 1.034}, {"member": "Hf", "r²SCAN": 1.035, "LDA": 1.03, "PBE0": 1.037, "ωB97M-V": 1.039, "Hartree–Fock": 1.049, "MP2": 1.03, "CCSD(T)": 1.036}, {"member": "Ta", "r²SCAN": 1.039, "LDA": 1.034, "PBE0": 1.041, "ωB97M-V": 1.043, "Hartree–Fock": 1.054, "MP2": 1.033, "CCSD(T)": 1.04}, {"member": "W", "r²SCAN": 1.047, "LDA": 1.04, "PBE0": 1.048, "ωB97M-V": 1.048, "Hartree–Fock": 1.061, "MP2": 1.041, "CCSD(T)": 1.046}, {"member": "Re", "r²SCAN": 1.052, "LDA": 1.046, "PBE0": 1.054, "ωB97M-V": 1.055, "Hartree–Fock": 1.067, "MP2": 1.054, "CCSD(T)": 1.058}, {"member": "Os", "r²SCAN": 1.056, "LDA": 1.05, "PBE0": 1.057, "ωB97M-V": 1.059, "Hartree–Fock": 1.07, "MP2": 1.057, "CCSD(T)": 1.06}, {"member": "Ir", "r²SCAN": 1.063, "LDA": 1.057, "PBE0": 1.064, "ωB97M-V": 1.066, "Hartree–Fock": 1.077, "MP2": 1.063, "CCSD(T)": 1.067}, {"member": "Pt", "r²SCAN": 1.077, "LDA": 1.071, "PBE0": 1.079, "ωB97M-V": 1.08, "Hartree–Fock": 1.091, "MP2": 1.076, "CCSD(T)": 1.081}, {"member": "Au", "r²SCAN": 1.102, "LDA": 1.095, "PBE0": 1.103, "ωB97M-V": 1.105, "Hartree–Fock": 1.116, "MP2": 1.102, "CCSD(T)": 1.106}, {"member": "Hg", "r²SCAN": 1.127, "LDA": 1.12, "PBE0": 1.129, "ωB97M-V": 1.131, "Hartree–Fock": 1.142, "MP2": 1.129, "CCSD(T)": 1.132}, {"member": "Tl", "r²SCAN": 1.139, "LDA": 1.131, "PBE0": 1.14, "ωB97M-V": 1.142, "Hartree–Fock": 1.155, "MP2": 1.139, "CCSD(T)": 1.143}, {"member": "Pb", "r²SCAN": 1.144, "LDA": 1.137, "PBE0": 1.145, "ωB97M-V": 1.147, "Hartree–Fock": 1.162, "MP2": 1.144, "CCSD(T)": 1.148}, {"member": "Bi", "r²SCAN": 1.148, "LDA": 1.14, "PBE0": 1.15, "ωB97M-V": 1.151, "Hartree–Fock": 1.168, "MP2": 1.148, "CCSD(T)": 1.152}], "agreement": {"margin": 0.005, "all methods but Hartree–Fock": {"on_each_member's_sign": {"agree": 69, "disagree": 0}, "on_each_pair's_order": {"agree": 2238, "disagree": 0, "too_close_to_tell": 108}}, "all methods": {"on_each_member's_sign": {"agree": 69, "disagree": 0}, "on_each_pair's_order": {"agree": 2230, "disagree": 0, "too_close_to_tell": 116}}, "LDA against r²SCAN": {"on_each_member's_sign": {"agree": 69, "disagree": 0}, "on_each_pair's_order": {"agree": 2260, "disagree": 0, "too_close_to_tell": 86}, "mean_difference": -0.00645, "mean_absolute_difference_as_percent_of_the_mean_size": 0.7, "mean_absolute_difference_in_changes_between_members_as_percent_of_their_mean_size": 0.8}, "PBE0 against r²SCAN": {"on_each_member's_sign": {"agree": 69, "disagree": 0}, "on_each_pair's_order": {"agree": 2260, "disagree": 0, "too_close_to_tell": 86}, "mean_difference": 0.00104, "mean_absolute_difference_as_percent_of_the_mean_size": 0.1, "mean_absolute_difference_in_changes_between_members_as_percent_of_their_mean_size": 0.6}, "ωB97M-V against r²SCAN": {"on_each_member's_sign": {"agree": 69, "disagree": 0}, "on_each_pair's_order": {"agree": 2256, "disagree": 0, "too_close_to_tell": 90}, "mean_difference": 0.00259, "mean_absolute_difference_as_percent_of_the_mean_size": 0.3, "mean_absolute_difference_in_changes_between_members_as_percent_of_their_mean_size": 0.7}, "MP2 against r²SCAN": {"on_each_member's_sign": {"agree": 69, "disagree": 0}, "on_each_pair's_order": {"agree": 2245, "disagree": 0, "too_close_to_tell": 101}, "mean_difference": -0.00199, "mean_absolute_difference_as_percent_of_the_mean_size": 0.3, "mean_absolute_difference_in_changes_between_members_as_percent_of_their_mean_size": 1.6}, "CCSD(T) against r²SCAN": {"on_each_member's_sign": {"agree": 69, "disagree": 0}, "on_each_pair's_order": {"agree": 2257, "disagree": 0, "too_close_to_tell": 89}, "mean_difference": 0.00245, "mean_absolute_difference_as_percent_of_the_mean_size": 0.3, "mean_absolute_difference_in_changes_between_members_as_percent_of_their_mean_size": 1.2}, "Hartree–Fock against r²SCAN": {"on_each_member's_sign": {"agree": 69, "disagree": 0}, "on_each_pair's_order": {"agree": 2255, "disagree": 0, "too_close_to_tell": 91}, "mean_difference": 0.0145, "mean_absolute_difference_as_percent_of_the_mean_size": 1.5, "mean_absolute_difference_in_changes_between_members_as_percent_of_their_mean_size": 2.5}}}, {"quantity": "the closest approach at 100 eV less the ZBL formula's, in % of that", "methods_and_checks": [{"for": ["H", "He", "Li", "Be", "B", "C", "N", "O", "F", "Ne", "Na", "Mg", "Al", "Si", "P", "S", "Cl", "Ar", "K", "Ca", "Sc", "Ti", "V", "Cr", "Mn", "Fe", "Co", "Ni", "Cu", "Zn", "Ge", "As", "Se", "Br", "Kr", "Rb", "Sr", "Y", "Zr", "Nb", "Mo", "Ru", "Rh", "Pd", "Ag", "Cd", "In", "Sn", "Sb", "Te", "I", "Xe", "Cs", "Ba", "La", "Lu", "Hf", "Ta", "W", "Re", "Os", "Ir", "Pt", "Au", "Hg", "Tl", "Pb", "Bi"], "about": "All-electron calculations in PySCF, spin-unrestricted, with scalar relativity (spin-free X2C), Gaussian nuclei, density fitting and no spin–orbit coupling. The basis is Dyall's uncontracted all-electron triple-zeta one, to which we added even-tempered diffuse functions, and d and f functions in its gaps. It has no counterpoise correction. Of the functionals, r²SCAN is the main one, and only ωB97M-V has a term for dispersion. At each distance r²SCAN searched the spins and the numbers of filled σ, π, δ and φ orbitals, in the like double-zeta basis, with real orbitals and the symmetry C2v. It moved one electron at a time, tried the neighbouring distances' configurations and orbitals, and tried opposite spins on the two atoms. The other methods ranked up to twelve of its configurations within 2 eV of its lowest, in that basis. Its own lowest few and each of theirs were then run in the triple-zeta basis, where each method gives its lowest. They all start from r²SCAN's orbitals, so they can miss a state that it puts higher or lacks, as where Hartree–Fock would part the two spins further, or slide into another of the same symmetry. No solution's stability was tested, so one may be a saddle point, and too high. For each free atom, up to eight within 2 eV were run in every method. A d-block atom was also run from every high-spin filling of its s and d orbitals, and of their hybrids. Under about 100 eV, Hartree–Fock then made a like search of its own for the pair, and gives the lower of its two results. MP2 and CCSD(T) weren't run on that search's states. The turning point of a head-on collision with that energy in the centre-of-mass frame, by interpolating each method's energies. MP2 and CCSD(T) freeze the inner shells of heavy pairs. Hartree–Fock has no correlation, so it's also tallied apart. Pairs of noble gases missed our check against 26 curves of 14 pairs, which were fitted to the scattering of fast beams between 1954 and 1974, and mostly come from one review (Leonas, Sov. Phys. Usp. 15, 266 (1973)). At the middles of those curves, from 0.4 to 78 eV, r²SCAN's closest approach is off by a mean 5.4% (the mark was 5%, the signed mean is +3.7% and the worst 13%), CCSD(T)'s by 5.4% and the ZBL formula's by 9.7%. In its changes between pairs, of a mean 0.61 Å, r²SCAN is off by 21% (the mark was a third), with the right sign in 219 of the 222 over 0.1 Å. Other pairs are unchecked."}, {"for": ["Tc"], "about": "All-electron calculations in PySCF, spin-unrestricted, with scalar relativity (spin-free X2C), Gaussian nuclei, density fitting and no spin–orbit coupling. The basis is Dyall's uncontracted all-electron triple-zeta one, to which we added even-tempered diffuse functions, and d and f functions in its gaps. It has no counterpoise correction. Of the functionals, r²SCAN is the main one, and only ωB97M-V has a term for dispersion. At each distance r²SCAN searched the spins and the numbers of filled σ, π, δ and φ orbitals, in the like double-zeta basis, with real orbitals and the symmetry C2v. It moved one electron at a time, tried the neighbouring distances' configurations and orbitals, and tried opposite spins on the two atoms. The other methods ranked up to twelve of its configurations within 2 eV of its lowest, in that basis. Its own lowest few and each of theirs were then run in the triple-zeta basis, where each method gives its lowest. They all start from r²SCAN's orbitals, so they can miss a state that it puts higher or lacks, as where Hartree–Fock would part the two spins further, or slide into another of the same symmetry. No solution's stability was tested, so one may be a saddle point, and too high. For each free atom, up to eight within 2 eV were run in every method. A d-block atom was also run from every high-spin filling of its s and d orbitals, and of their hybrids. Under about 100 eV, Hartree–Fock then made a like search of its own for the pair, and gives the lower of its two results. MP2 and CCSD(T) weren't run on that search's states. Since r²SCAN doesn't keep Tc's d⁵s², every method, with MP2 and CCSD(T), was also run under about 15 eV from the free atoms' Hartree–Fock orbitals, with Tc in that state and any spins opposed, and gives its lowest result. The turning point of a head-on collision with that energy in the centre-of-mass frame, by interpolating each method's energies. MP2 and CCSD(T) freeze the inner shells of heavy pairs. Hartree–Fock has no correlation, so it's also tallied apart. Pairs of noble gases missed our check against 26 curves of 14 pairs, which were fitted to the scattering of fast beams between 1954 and 1974, and mostly come from one review (Leonas, Sov. Phys. Usp. 15, 266 (1973)). At the middles of those curves, from 0.4 to 78 eV, r²SCAN's closest approach is off by a mean 5.4% (the mark was 5%, the signed mean is +3.7% and the worst 13%), CCSD(T)'s by 5.4% and the ZBL formula's by 9.7%. In its changes between pairs, of a mean 0.61 Å, r²SCAN is off by 21% (the mark was a third), with the right sign in 219 of the 222 over 0.1 Å. Other pairs are unchecked."}], "members": [{"member": "H", "r²SCAN": -9.8, "LDA": -10.1, "PBE0": -10.0, "ωB97M-V": -9.9, "Hartree–Fock": -9.3, "MP2": -10.0, "CCSD(T)": -10.0}, {"member": "He", "r²SCAN": -9.7, "LDA": -10.3, "PBE0": -9.8, "ωB97M-V": -9.6, "Hartree–Fock": -8.8, "MP2": -9.8, "CCSD(T)": -9.7}, {"member": "Li", "r²SCAN": -8.2, "LDA": -9.1, "PBE0": -8.2, "ωB97M-V": -8.1, "Hartree–Fock": -6.5, "MP2": -8.4, "CCSD(T)": -8.0}, {"member": "Be", "r²SCAN": -8.7, "LDA": -9.4, "PBE0": -8.6, "ωB97M-V": -8.4, "Hartree–Fock": -7.3, "MP2": -8.8, "CCSD(T)": -8.4}, {"member": "B", "r²SCAN": -10.4, "LDA": -11.1, "PBE0": -10.3, "ωB97M-V": -10.2, "Hartree–Fock": -9.1, "MP2": -10.4, "CCSD(T)": -10.1}, {"member": "C", "r²SCAN": -12.7, "LDA": -13.3, "PBE0": -12.7, "ωB97M-V": -12.5, "Hartree–Fock": -11.6, "MP2": -12.9, "CCSD(T)": -12.5}, {"member": "N", "r²SCAN": -13.8, "LDA": -14.4, "PBE0": -13.8, "ωB97M-V": -13.7, "Hartree–Fock": -12.9, "MP2": -14.0, "CCSD(T)": -13.8}, {"member": "O", "r²SCAN": -13.8, "LDA": -14.4, "PBE0": -13.8, "ωB97M-V": -13.6, "Hartree–Fock": -12.9, "MP2": -13.9, "CCSD(T)": -13.6}, {"member": "F", "r²SCAN": -11.4, "LDA": -12.1, "PBE0": -11.3, "ωB97M-V": -11.2, "Hartree–Fock": -10.2, "MP2": -11.4, "CCSD(T)": -11.2}, {"member": "Ne", "r²SCAN": -7.0, "LDA": -7.8, "PBE0": -6.9, "ωB97M-V": -6.8, "Hartree–Fock": -5.5, "MP2": -6.9, "CCSD(T)": -6.7}, {"member": "Na", "r²SCAN": -5.4, "LDA": -6.2, "PBE0": -5.3, "ωB97M-V": -5.2, "Hartree–Fock": -3.6, "MP2": -5.5, "CCSD(T)": -5.2}, {"member": "Mg", "r²SCAN": -4.8, "LDA": -5.5, "PBE0": -4.7, "ωB97M-V": -4.6, "Hartree–Fock": -3.5, "MP2": -4.8, "CCSD(T)": -4.6}, {"member": "Al", "r²SCAN": -5.6, "LDA": -6.2, "PBE0": -5.5, "ωB97M-V": -5.4, "Hartree–Fock": -4.4, "MP2": -5.7, "CCSD(T)": -5.4}, {"member": "Si", "r²SCAN": -6.8, "LDA": -7.5, "PBE0": -6.7, "ωB97M-V": -6.6, "Hartree–Fock": -5.6, "MP2": -6.9, "CCSD(T)": -6.6}, {"member": "P", "r²SCAN": -8.0, "LDA": -8.6, "PBE0": -7.9, "ωB97M-V": -7.8, "Hartree–Fock": -6.5, "MP2": -8.2, "CCSD(T)": -7.8}, {"member": "S", "r²SCAN": -8.9, "LDA": -9.6, "PBE0": -8.8, "ωB97M-V": -8.7, "Hartree–Fock": -7.5, "MP2": -9.3, "CCSD(T)": -8.8}, {"member": "Cl", "r²SCAN": -9.3, "LDA": -10.0, "PBE0": -9.2, "ωB97M-V": -9.1, "Hartree–Fock": -7.9, "MP2": -9.7, "CCSD(T)": -9.2}, {"member": "Ar", "r²SCAN": -8.5, "LDA": -9.3, "PBE0": -8.4, "ωB97M-V": -8.2, "Hartree–Fock": -6.9, "MP2": -8.8, "CCSD(T)": -8.3}, {"member": "K", "r²SCAN": -9.7, "LDA": -10.4, "PBE0": -9.5, "ωB97M-V": -9.4, "Hartree–Fock": -7.8, "MP2": -10.0, "CCSD(T)": -9.4}, {"member": "Ca", "r²SCAN": -11.0, "LDA": -11.7, "PBE0": -10.9, "ωB97M-V": -10.7, "Hartree–Fock": -9.4, "MP2": -11.2, "CCSD(T)": -10.6}, {"member": "Sc", "r²SCAN": -12.6, "LDA": -13.3, "PBE0": -12.5, "ωB97M-V": -12.3, "Hartree–Fock": -11.1, "MP2": -13.0, "CCSD(T)": -12.4}, {"member": "Ti", "r²SCAN": -13.3, "LDA": -13.9, "PBE0": -13.2, "ωB97M-V": -13.0, "Hartree–Fock": -11.7, "MP2": -13.7, "CCSD(T)": -13.0}, {"member": "V", "r²SCAN": -13.3, "LDA": -13.9, "PBE0": -13.2, "ωB97M-V": -13.1, "Hartree–Fock": -11.8, "MP2": -13.8, "CCSD(T)": -13.1}, {"member": "Cr", "r²SCAN": -13.2, "LDA": -13.8, "PBE0": -13.1, "ωB97M-V": -13.0, "Hartree–Fock": -11.7, "MP2": -13.5, "CCSD(T)": -13.0}, {"member": "Mn", "r²SCAN": -13.2, "LDA": -13.8, "PBE0": -13.0, "ωB97M-V": -12.9, "Hartree–Fock": -11.3, "MP2": -13.5, "CCSD(T)": -12.8}, {"member": "Fe", "r²SCAN": -13.4, "LDA": -14.0, "PBE0": -13.3, "ωB97M-V": -13.1, "Hartree–Fock": -11.7, "MP2": -13.8, "CCSD(T)": -13.2}, {"member": "Co", "r²SCAN": -13.1, "LDA": -13.7, "PBE0": -13.0, "ωB97M-V": -12.8, "Hartree–Fock": -11.4, "MP2": -13.6, "CCSD(T)": -12.9}, {"member": "Ni", "r²SCAN": -12.0, "LDA": -12.5, "PBE0": -11.8, "ωB97M-V": -11.7, "Hartree–Fock": -10.4, "MP2": -12.3, "CCSD(T)": -11.7}, {"member": "Cu", "r²SCAN": -10.5, "LDA": -10.9, "PBE0": -10.3, "ωB97M-V": -10.2, "Hartree–Fock": -9.5, "MP2": -10.3, "CCSD(T)": -10.2}, {"member": "Zn", "r²SCAN": -9.0, "LDA": -9.5, "PBE0": -8.7, "ωB97M-V": -8.6, "Hartree–Fock": -7.6, "MP2": -8.8, "CCSD(T)": -8.6}, {"member": "Ge", "r²SCAN": -8.3, "LDA": -8.8, "PBE0": -8.1, "ωB97M-V": -8.0, "Hartree–Fock": -7.1, "MP2": -8.2, "CCSD(T)": -8.0}, {"member": "As", "r²SCAN": -8.3, "LDA": -8.9, "PBE0": -8.1, "ωB97M-V": -8.0, "Hartree–Fock": -7.0, "MP2": -8.7, "CCSD(T)": -8.1}, {"member": "Se", "r²SCAN": -8.5, "LDA": -9.1, "PBE0": -8.3, "ωB97M-V": -8.2, "Hartree–Fock": -7.1, "MP2": -8.8, "CCSD(T)": -8.3}, {"member": "Br", "r²SCAN": -8.2, "LDA": -8.9, "PBE0": -8.2, "ωB97M-V": -8.1, "Hartree–Fock": -6.9, "MP2": -8.8, "CCSD(T)": -8.2}, {"member": "Kr", "r²SCAN": -7.5, "LDA": -8.2, "PBE0": -7.4, "ωB97M-V": -7.3, "Hartree–Fock": -6.1, "MP2": -7.9, "CCSD(T)": -7.4}, {"member": "Rb", "r²SCAN": -8.5, "LDA": -9.2, "PBE0": -8.4, "ωB97M-V": -8.3, "Hartree–Fock": -7.0, "MP2": -8.9, "CCSD(T)": -8.4}, {"member": "Sr", "r²SCAN": -9.4, "LDA": -9.9, "PBE0": -9.3, "ωB97M-V": -9.1, "Hartree–Fock": -8.0, "MP2": -9.6, "CCSD(T)": -9.1}, {"member": "Y", "r²SCAN": -10.5, "LDA": -11.0, "PBE0": -10.4, "ωB97M-V": -10.3, "Hartree–Fock": -9.3, "MP2": -10.8, "CCSD(T)": -10.4}, {"member": "Zr", "r²SCAN": -11.0, "LDA": -11.6, "PBE0": -10.9, "ωB97M-V": -10.8, "Hartree–Fock": -9.9, "MP2": -11.3, "CCSD(T)": -10.9}, {"member": "Nb", "r²SCAN": -11.0, "LDA": -11.6, "PBE0": -11.0, "ωB97M-V": -10.9, "Hartree–Fock": -9.9, "MP2": -11.4, "CCSD(T)": -11.0}, {"member": "Mo", "r²SCAN": -10.8, "LDA": -11.4, "PBE0": -10.8, "ωB97M-V": -10.7, "Hartree–Fock": -9.5, "MP2": -11.2, "CCSD(T)": -10.8}, {"member": "Tc", "r²SCAN": -10.8, "LDA": -11.5, "PBE0": -10.8, "ωB97M-V": -10.7, "Hartree–Fock": -9.6, "MP2": -11.1, "CCSD(T)": -10.7}, {"member": "Ru", "r²SCAN": -10.7, "LDA": -11.4, "PBE0": -10.7, "ωB97M-V": -10.6, "Hartree–Fock": -9.6, "MP2": -11.1, "CCSD(T)": -10.7}, {"member": "Rh", "r²SCAN": -10.2, "LDA": -10.8, "PBE0": -10.2, "ωB97M-V": -10.0, "Hartree–Fock": -9.1, "MP2": -10.5, "CCSD(T)": -10.1}, {"member": "Pd", "r²SCAN": -8.9, "LDA": -9.4, "PBE0": -8.7, "ωB97M-V": -8.5, "Hartree–Fock": -7.7, "MP2": -9.1, "CCSD(T)": -8.7}, {"member": "Ag", "r²SCAN": -6.9, "LDA": -7.5, "PBE0": -6.7, "ωB97M-V": -6.6, "Hartree–Fock": -5.6, "MP2": -7.1, "CCSD(T)": -6.6}, {"member": "Cd", "r²SCAN": -5.1, "LDA": -5.7, "PBE0": -4.9, "ωB97M-V": -4.8, "Hartree–Fock": -3.7, "MP2": -4.9, "CCSD(T)": -4.6}, {"member": "In", "r²SCAN": -4.6, "LDA": -5.2, "PBE0": -4.5, "ωB97M-V": -4.3, "Hartree–Fock": -3.2, "MP2": -4.5, "CCSD(T)": -4.2}, {"member": "Sn", "r²SCAN": -4.6, "LDA": -5.2, "PBE0": -4.4, "ωB97M-V": -4.3, "Hartree–Fock": -3.1, "MP2": -4.5, "CCSD(T)": -4.2}, {"member": "Sb", "r²SCAN": -4.6, "LDA": -5.3, "PBE0": -4.5, "ωB97M-V": -4.4, "Hartree–Fock": -3.0, "MP2": -4.7, "CCSD(T)": -4.3}, {"member": "Te", "r²SCAN": -5.1, "LDA": -5.7, "PBE0": -4.9, "ωB97M-V": -4.8, "Hartree–Fock": -3.4, "MP2": -5.3, "CCSD(T)": -4.8}, {"member": "I", "r²SCAN": -5.4, "LDA": -6.1, "PBE0": -5.3, "ωB97M-V": -5.2, "Hartree–Fock": -3.8, "MP2": -5.8, "CCSD(T)": -5.2}, {"member": "Xe", "r²SCAN": -5.3, "LDA": -6.0, "PBE0": -5.1, "ωB97M-V": -5.0, "Hartree–Fock": -3.5, "MP2": -5.4, "CCSD(T)": -4.9}, {"member": "Cs", "r²SCAN": -6.7, "LDA": -7.4, "PBE0": -6.5, "ωB97M-V": -6.4, "Hartree–Fock": -4.7, "MP2": -6.9, "CCSD(T)": -6.3}, {"member": "Ba", "r²SCAN": -8.2, "LDA": -8.8, "PBE0": -8.0, "ωB97M-V": -7.8, "Hartree–Fock": -6.3, "MP2": -8.0, "CCSD(T)": -7.6}, {"member": "La", "r²SCAN": -10.0, "LDA": -10.7, "PBE0": -9.8, "ωB97M-V": -9.7, "Hartree–Fock": -8.1, "MP2": -9.9, "CCSD(T)": -9.4}, {"member": "Lu", "r²SCAN": -13.9, "LDA": -14.4, "PBE0": -13.7, "ωB97M-V": -13.6, "Hartree–Fock": -12.6, "MP2": -14.3, "CCSD(T)": -13.8}, {"member": "Hf", "r²SCAN": -13.9, "LDA": -14.3, "PBE0": -13.7, "ωB97M-V": -13.6, "Hartree–Fock": -12.7, "MP2": -14.3, "CCSD(T)": -13.8}, {"member": "Ta", "r²SCAN": -13.7, "LDA": -14.1, "PBE0": -13.5, "ωB97M-V": -13.4, "Hartree–Fock": -12.5, "MP2": -14.2, "CCSD(T)": -13.6}, {"member": "W", "r²SCAN": -13.2, "LDA": -13.8, "PBE0": -13.1, "ωB97M-V": -13.1, "Hartree–Fock": -12.0, "MP2": -13.7, "CCSD(T)": -13.2}, {"member": "Re", "r²SCAN": -12.9, "LDA": -13.4, "PBE0": -12.8, "ωB97M-V": -12.6, "Hartree–Fock": -11.6, "MP2": -12.7, "CCSD(T)": -12.4}, {"member": "Os", "r²SCAN": -12.6, "LDA": -13.2, "PBE0": -12.6, "ωB97M-V": -12.4, "Hartree–Fock": -11.5, "MP2": -12.6, "CCSD(T)": -12.3}, {"member": "Ir", "r²SCAN": -12.2, "LDA": -12.7, "PBE0": -12.1, "ωB97M-V": -12.0, "Hartree–Fock": -11.1, "MP2": -12.2, "CCSD(T)": -11.9}, {"member": "Pt", "r²SCAN": -11.2, "LDA": -11.7, "PBE0": -11.1, "ωB97M-V": -10.9, "Hartree–Fock": -10.0, "MP2": -11.3, "CCSD(T)": -10.9}, {"member": "Au", "r²SCAN": -9.3, "LDA": -9.9, "PBE0": -9.2, "ωB97M-V": -9.0, "Hartree–Fock": -8.1, "MP2": -9.3, "CCSD(T)": -8.9}, {"member": "Hg", "r²SCAN": -7.3, "LDA": -7.9, "PBE0": -7.2, "ωB97M-V": -7.0, "Hartree–Fock": -6.1, "MP2": -7.2, "CCSD(T)": -6.9}, {"member": "Tl", "r²SCAN": -6.5, "LDA": -7.2, "PBE0": -6.4, "ωB97M-V": -6.3, "Hartree–Fock": -5.2, "MP2": -6.5, "CCSD(T)": -6.2}, {"member": "Pb", "r²SCAN": -6.2, "LDA": -6.8, "PBE0": -6.1, "ωB97M-V": -5.9, "Hartree–Fock": -4.8, "MP2": -6.2, "CCSD(T)": -5.9}, {"member": "Bi", "r²SCAN": -6.0, "LDA": -6.7, "PBE0": -5.9, "ωB97M-V": -5.7, "Hartree–Fock": -4.4, "MP2": -6.0, "CCSD(T)": -5.7}], "agreement": {"margin": 0.5, "all methods but Hartree–Fock": {"on_each_member's_sign": {"agree": 69, "disagree": 0}, "on_each_pair's_order": {"agree": 2015, "disagree": 1, "too_close_to_tell": 330}}, "all methods": {"on_each_member's_sign": {"agree": 69, "disagree": 0}, "on_each_pair's_order": {"agree": 1975, "disagree": 1, "too_close_to_tell": 370}}, "LDA against r²SCAN": {"on_each_member's_sign": {"agree": 69, "disagree": 0}, "on_each_pair's_order": {"agree": 2062, "disagree": 0, "too_close_to_tell": 284}, "mean_difference": -0.617, "mean_absolute_difference_as_percent_of_the_mean_size": 6.5, "mean_absolute_difference_in_changes_between_members_as_percent_of_their_mean_size": 3.3}, "PBE0 against r²SCAN": {"on_each_member's_sign": {"agree": 69, "disagree": 0}, "on_each_pair's_order": {"agree": 2063, "disagree": 0, "too_close_to_tell": 283}, "mean_difference": 0.107, "mean_absolute_difference_as_percent_of_the_mean_size": 1.2, "mean_absolute_difference_in_changes_between_members_as_percent_of_their_mean_size": 2.6}, "ωB97M-V against r²SCAN": {"on_each_member's_sign": {"agree": 69, "disagree": 0}, "on_each_pair's_order": {"agree": 2063, "disagree": 0, "too_close_to_tell": 283}, "mean_difference": 0.238, "mean_absolute_difference_as_percent_of_the_mean_size": 2.5, "mean_absolute_difference_in_changes_between_members_as_percent_of_their_mean_size": 2.7}, "MP2 against r²SCAN": {"on_each_member's_sign": {"agree": 69, "disagree": 0}, "on_each_pair's_order": {"agree": 2041, "disagree": 0, "too_close_to_tell": 305}, "mean_difference": -0.184, "mean_absolute_difference_as_percent_of_the_mean_size": 2.4, "mean_absolute_difference_in_changes_between_members_as_percent_of_their_mean_size": 7.2}, "CCSD(T) against r²SCAN": {"on_each_member's_sign": {"agree": 69, "disagree": 0}, "on_each_pair's_order": {"agree": 2058, "disagree": 0, "too_close_to_tell": 288}, "mean_difference": 0.23, "mean_absolute_difference_as_percent_of_the_mean_size": 2.5, "mean_absolute_difference_in_changes_between_members_as_percent_of_their_mean_size": 5.0}, "Hartree–Fock against r²SCAN": {"on_each_member's_sign": {"agree": 69, "disagree": 0}, "on_each_pair's_order": {"agree": 2027, "disagree": 0, "too_close_to_tell": 319}, "mean_difference": 1.38, "mean_absolute_difference_as_percent_of_the_mean_size": 14.5, "mean_absolute_difference_in_changes_between_members_as_percent_of_their_mean_size": 9.4}}}, {"quantity": "the closest approach at 1000 eV, in Å", "methods_and_checks": [{"for": ["H", "He", "Li", "Be", "B", "C", "N", "O", "F", "Ne", "Na", "Mg", "Al", "Si", "P", "S", "Cl", "Ar", "K", "Ca", "Sc", "Ti", "V", "Cr", "Mn", "Fe", "Co", "Ni", "Cu", "Zn", "Ge", "As", "Se", "Br", "Kr", "Rb", "Sr", "Y", "Zr", "Nb", "Mo", "Ru", "Rh", "Pd", "Ag", "Cd", "In", "Sn", "Sb", "Te", "I", "Xe", "Cs", "Ba", "La", "Lu", "Hf", "Ta", "W", "Re", "Os", "Ir", "Pt", "Au", "Hg", "Tl", "Pb", "Bi"], "about": "All-electron calculations in PySCF, spin-unrestricted, with scalar relativity (spin-free X2C), Gaussian nuclei, density fitting and no spin–orbit coupling. The basis is Dyall's uncontracted all-electron triple-zeta one, to which we added even-tempered diffuse functions, and d and f functions in its gaps. It has no counterpoise correction. Of the functionals, r²SCAN is the main one, and only ωB97M-V has a term for dispersion. At each distance r²SCAN searched the spins and the numbers of filled σ, π, δ and φ orbitals, in the like double-zeta basis, with real orbitals and the symmetry C2v. It moved one electron at a time, tried the neighbouring distances' configurations and orbitals, and tried opposite spins on the two atoms. The other methods ranked up to twelve of its configurations within 2 eV of its lowest, in that basis. Its own lowest few and each of theirs were then run in the triple-zeta basis, where each method gives its lowest. They all start from r²SCAN's orbitals, so they can miss a state that it puts higher or lacks, as where Hartree–Fock would part the two spins further, or slide into another of the same symmetry. No solution's stability was tested, so one may be a saddle point, and too high. For each free atom, up to eight within 2 eV were run in every method. A d-block atom was also run from every high-spin filling of its s and d orbitals, and of their hybrids. Under about 100 eV, Hartree–Fock then made a like search of its own for the pair, and gives the lower of its two results. MP2 and CCSD(T) weren't run on that search's states. The turning point of a head-on collision with that energy in the centre-of-mass frame, by interpolating each method's energies. MP2 and CCSD(T) freeze the inner shells of heavy pairs. Hartree–Fock has no correlation, so it's also tallied apart. Pairs of noble gases missed our check against 26 curves of 14 pairs, which were fitted to the scattering of fast beams between 1954 and 1974, and mostly come from one review (Leonas, Sov. Phys. Usp. 15, 266 (1973)). At the middles of those curves, from 0.4 to 78 eV, r²SCAN's closest approach is off by a mean 5.4% (the mark was 5%, the signed mean is +3.7% and the worst 13%), CCSD(T)'s by 5.4% and the ZBL formula's by 9.7%. In its changes between pairs, of a mean 0.61 Å, r²SCAN is off by 21% (the mark was a third), with the right sign in 219 of the 222 over 0.1 Å. Other pairs are unchecked."}, {"for": ["Tc"], "about": "All-electron calculations in PySCF, spin-unrestricted, with scalar relativity (spin-free X2C), Gaussian nuclei, density fitting and no spin–orbit coupling. The basis is Dyall's uncontracted all-electron triple-zeta one, to which we added even-tempered diffuse functions, and d and f functions in its gaps. It has no counterpoise correction. Of the functionals, r²SCAN is the main one, and only ωB97M-V has a term for dispersion. At each distance r²SCAN searched the spins and the numbers of filled σ, π, δ and φ orbitals, in the like double-zeta basis, with real orbitals and the symmetry C2v. It moved one electron at a time, tried the neighbouring distances' configurations and orbitals, and tried opposite spins on the two atoms. The other methods ranked up to twelve of its configurations within 2 eV of its lowest, in that basis. Its own lowest few and each of theirs were then run in the triple-zeta basis, where each method gives its lowest. They all start from r²SCAN's orbitals, so they can miss a state that it puts higher or lacks, as where Hartree–Fock would part the two spins further, or slide into another of the same symmetry. No solution's stability was tested, so one may be a saddle point, and too high. For each free atom, up to eight within 2 eV were run in every method. A d-block atom was also run from every high-spin filling of its s and d orbitals, and of their hybrids. Under about 100 eV, Hartree–Fock then made a like search of its own for the pair, and gives the lower of its two results. MP2 and CCSD(T) weren't run on that search's states. Since r²SCAN doesn't keep Tc's d⁵s², every method, with MP2 and CCSD(T), was also run under about 15 eV from the free atoms' Hartree–Fock orbitals, with Tc in that state and any spins opposed, and gives its lowest result. The turning point of a head-on collision with that energy in the centre-of-mass frame, by interpolating each method's energies. MP2 and CCSD(T) freeze the inner shells of heavy pairs. Hartree–Fock has no correlation, so it's also tallied apart. Pairs of noble gases missed our check against 26 curves of 14 pairs, which were fitted to the scattering of fast beams between 1954 and 1974, and mostly come from one review (Leonas, Sov. Phys. Usp. 15, 266 (1973)). At the middles of those curves, from 0.4 to 78 eV, r²SCAN's closest approach is off by a mean 5.4% (the mark was 5%, the signed mean is +3.7% and the worst 13%), CCSD(T)'s by 5.4% and the ZBL formula's by 9.7%. In its changes between pairs, of a mean 0.61 Å, r²SCAN is off by 21% (the mark was a third), with the right sign in 219 of the 222 over 0.1 Å. Other pairs are unchecked."}], "members": [{"member": "H", "r²SCAN": 0.155, "LDA": 0.155, "PBE0": 0.155, "ωB97M-V": 0.155, "Hartree–Fock": 0.155, "MP2": 0.155, "CCSD(T)": 0.155}, {"member": "He", "r²SCAN": 0.22, "LDA": 0.22, "PBE0": 0.22, "ωB97M-V": 0.22, "Hartree–Fock": 0.221, "MP2": 0.22, "CCSD(T)": 0.22}, {"member": "Li", "r²SCAN": 0.26, "LDA": 0.26, "PBE0": 0.26, "ωB97M-V": 0.26, "Hartree–Fock": 0.26, "MP2": 0.26, "CCSD(T)": 0.26}, {"member": "Be", "r²SCAN": 0.29, "LDA": 0.289, "PBE0": 0.29, "ωB97M-V": 0.29, "Hartree–Fock": 0.29, "MP2": 0.29, "CCSD(T)": 0.29}, {"member": "B", "r²SCAN": 0.315, "LDA": 0.314, "PBE0": 0.315, "ωB97M-V": 0.315, "Hartree–Fock": 0.315, "MP2": 0.315, "CCSD(T)": 0.315}, {"member": "C", "r²SCAN": 0.338, "LDA": 0.337, "PBE0": 0.338, "ωB97M-V": 0.338, "Hartree–Fock": 0.338, "MP2": 0.338, "CCSD(T)": 0.338}, {"member": "N", "r²SCAN": 0.36, "LDA": 0.359, "PBE0": 0.36, "ωB97M-V": 0.36, "Hartree–Fock": 0.36, "MP2": 0.36, "CCSD(T)": 0.36}, {"member": "O", "r²SCAN": 0.379, "LDA": 0.378, "PBE0": 0.379, "ωB97M-V": 0.38, "Hartree–Fock": 0.38, "MP2": 0.379, "CCSD(T)": 0.379}, {"member": "F", "r²SCAN": 0.393, "LDA": 0.393, "PBE0": 0.393, "ωB97M-V": 0.393, "Hartree–Fock": 0.394, "MP2": 0.393, "CCSD(T)": 0.393}, {"member": "Ne", "r²SCAN": 0.406, "LDA": 0.405, "PBE0": 0.406, "ωB97M-V": 0.406, "Hartree–Fock": 0.406, "MP2": 0.406, "CCSD(T)": 0.406}, {"member": "Na", "r²SCAN": 0.417, "LDA": 0.417, "PBE0": 0.417, "ωB97M-V": 0.418, "Hartree–Fock": 0.418, "MP2": 0.417, "CCSD(T)": 0.417}, {"member": "Mg", "r²SCAN": 0.43, "LDA": 0.429, "PBE0": 0.43, "ωB97M-V": 0.43, "Hartree–Fock": 0.43, "MP2": 0.43, "CCSD(T)": 0.43}, {"member": "Al", "r²SCAN": 0.442, "LDA": 0.441, "PBE0": 0.442, "ωB97M-V": 0.442, "Hartree–Fock": 0.443, "MP2": 0.442, "CCSD(T)": 0.442}, {"member": "Si", "r²SCAN": 0.453, "LDA": 0.452, "PBE0": 0.453, "ωB97M-V": 0.454, "Hartree–Fock": 0.454, "MP2": 0.453, "CCSD(T)": 0.454}, {"member": "P", "r²SCAN": 0.463, "LDA": 0.461, "PBE0": 0.462, "ωB97M-V": 0.463, "Hartree–Fock": 0.464, "MP2": 0.463, "CCSD(T)": 0.463}, {"member": "S", "r²SCAN": 0.47, "LDA": 0.469, "PBE0": 0.47, "ωB97M-V": 0.47, "Hartree–Fock": 0.471, "MP2": 0.47, "CCSD(T)": 0.47}, {"member": "Cl", "r²SCAN": 0.478, "LDA": 0.477, "PBE0": 0.478, "ωB97M-V": 0.479, "Hartree–Fock": 0.479, "MP2": 0.478, "CCSD(T)": 0.479}, {"member": "Ar", "r²SCAN": 0.489, "LDA": 0.487, "PBE0": 0.488, "ωB97M-V": 0.489, "Hartree–Fock": 0.489, "MP2": 0.489, "CCSD(T)": 0.489}, {"member": "K", "r²SCAN": 0.497, "LDA": 0.496, "PBE0": 0.497, "ωB97M-V": 0.497, "Hartree–Fock": 0.498, "MP2": 0.497, "CCSD(T)": 0.497}, {"member": "Ca", "r²SCAN": 0.503, "LDA": 0.502, "PBE0": 0.503, "ωB97M-V": 0.503, "Hartree–Fock": 0.504, "MP2": 0.503, "CCSD(T)": 0.503}, {"member": "Sc", "r²SCAN": 0.507, "LDA": 0.506, "PBE0": 0.507, "ωB97M-V": 0.507, "Hartree–Fock": 0.508, "MP2": 0.507, "CCSD(T)": 0.507}, {"member": "Ti", "r²SCAN": 0.509, "LDA": 0.508, "PBE0": 0.509, "ωB97M-V": 0.509, "Hartree–Fock": 0.51, "MP2": 0.509, "CCSD(T)": 0.509}, {"member": "V", "r²SCAN": 0.51, "LDA": 0.509, "PBE0": 0.51, "ωB97M-V": 0.511, "Hartree–Fock": 0.511, "MP2": 0.51, "CCSD(T)": 0.511}, {"member": "Cr", "r²SCAN": 0.512, "LDA": 0.511, "PBE0": 0.512, "ωB97M-V": 0.512, "Hartree–Fock": 0.513, "MP2": 0.512, "CCSD(T)": 0.512}, {"member": "Mn", "r²SCAN": 0.515, "LDA": 0.514, "PBE0": 0.515, "ωB97M-V": 0.515, "Hartree–Fock": 0.515, "MP2": 0.515, "CCSD(T)": 0.515}, {"member": "Fe", "r²SCAN": 0.517, "LDA": 0.516, "PBE0": 0.517, "ωB97M-V": 0.518, "Hartree–Fock": 0.518, "MP2": 0.517, "CCSD(T)": 0.517}, {"member": "Co", "r²SCAN": 0.52, "LDA": 0.519, "PBE0": 0.52, "ωB97M-V": 0.52, "Hartree–Fock": 0.52, "MP2": 0.52, "CCSD(T)": 0.52}, {"member": "Ni", "r²SCAN": 0.523, "LDA": 0.523, "PBE0": 0.523, "ωB97M-V": 0.524, "Hartree–Fock": 0.523, "MP2": 0.523, "CCSD(T)": 0.523}, {"member": "Cu", "r²SCAN": 0.527, "LDA": 0.527, "PBE0": 0.527, "ωB97M-V": 0.528, "Hartree–Fock": 0.527, "MP2": 0.528, "CCSD(T)": 0.527}, {"member": "Zn", "r²SCAN": 0.533, "LDA": 0.532, "PBE0": 0.533, "ωB97M-V": 0.533, "Hartree–Fock": 0.533}, {"member": "Ge", "r²SCAN": 0.547, "LDA": 0.546, "PBE0": 0.547, "ωB97M-V": 0.547, "Hartree–Fock": 0.548}, {"member": "As", "r²SCAN": 0.555, "LDA": 0.554, "PBE0": 0.555, "ωB97M-V": 0.556, "Hartree–Fock": 0.556}, {"member": "Se", "r²SCAN": 0.563, "LDA": 0.562, "PBE0": 0.563, "ωB97M-V": 0.563, "Hartree–Fock": 0.564}, {"member": "Br", "r²SCAN": 0.57, "LDA": 0.569, "PBE0": 0.57, "ωB97M-V": 0.57, "Hartree–Fock": 0.571, "MP2": 0.57, "CCSD(T)": 0.57}, {"member": "Kr", "r²SCAN": 0.577, "LDA": 0.576, "PBE0": 0.577, "ωB97M-V": 0.577, "Hartree–Fock": 0.578, "MP2": 0.577, "CCSD(T)": 0.577}, {"member": "Rb", "r²SCAN": 0.582, "LDA": 0.581, "PBE0": 0.582, "ωB97M-V": 0.582, "Hartree–Fock": 0.583, "MP2": 0.582, "CCSD(T)": 0.582}, {"member": "Sr", "r²SCAN": 0.587, "LDA": 0.586, "PBE0": 0.587, "ωB97M-V": 0.587, "Hartree–Fock": 0.588, "MP2": 0.588, "CCSD(T)": 0.588}, {"member": "Y", "r²SCAN": 0.591, "LDA": 0.59, "PBE0": 0.591, "ωB97M-V": 0.591, "Hartree–Fock": 0.592, "MP2": 0.592, "CCSD(T)": 0.592}, {"member": "Zr", "r²SCAN": 0.595, "LDA": 0.593, "PBE0": 0.594, "ωB97M-V": 0.595, "Hartree–Fock": 0.596, "MP2": 0.595, "CCSD(T)": 0.595}, {"member": "Nb", "r²SCAN": 0.597, "LDA": 0.596, "PBE0": 0.597, "ωB97M-V": 0.597, "Hartree–Fock": 0.599, "MP2": 0.598, "CCSD(T)": 0.598}, {"member": "Mo", "r²SCAN": 0.599, "LDA": 0.598, "PBE0": 0.599, "ωB97M-V": 0.599, "Hartree–Fock": 0.6, "MP2": 0.599, "CCSD(T)": 0.599}, {"member": "Tc", "r²SCAN": 0.6, "LDA": 0.599, "PBE0": 0.6, "ωB97M-V": 0.6, "Hartree–Fock": 0.601, "MP2": 0.6, "CCSD(T)": 0.601}, {"member": "Ru", "r²SCAN": 0.601, "LDA": 0.6, "PBE0": 0.601, "ωB97M-V": 0.601, "Hartree–Fock": 0.602, "MP2": 0.601, "CCSD(T)": 0.601}, {"member": "Rh", "r²SCAN": 0.603, "LDA": 0.601, "PBE0": 0.602, "ωB97M-V": 0.603, "Hartree–Fock": 0.603, "MP2": 0.603, "CCSD(T)": 0.603}, {"member": "Pd", "r²SCAN": 0.605, "LDA": 0.604, "PBE0": 0.604, "ωB97M-V": 0.605, "Hartree–Fock": 0.605, "MP2": 0.605, "CCSD(T)": 0.605}, {"member": "Ag", "r²SCAN": 0.607, "LDA": 0.606, "PBE0": 0.607, "ωB97M-V": 0.607, "Hartree–Fock": 0.608, "MP2": 0.607, "CCSD(T)": 0.607}, {"member": "Cd", "r²SCAN": 0.61, "LDA": 0.609, "PBE0": 0.61, "ωB97M-V": 0.61, "Hartree–Fock": 0.611}, {"member": "In", "r²SCAN": 0.613, "LDA": 0.612, "PBE0": 0.613, "ωB97M-V": 0.613, "Hartree–Fock": 0.614}, {"member": "Sn", "r²SCAN": 0.616, "LDA": 0.615, "PBE0": 0.616, "ωB97M-V": 0.616, "Hartree–Fock": 0.617}, {"member": "Sb", "r²SCAN": 0.619, "LDA": 0.617, "PBE0": 0.619, "ωB97M-V": 0.619, "Hartree–Fock": 0.62}, {"member": "Te", "r²SCAN": 0.621, "LDA": 0.62, "PBE0": 0.621, "ωB97M-V": 0.622, "Hartree–Fock": 0.623}, {"member": "I", "r²SCAN": 0.624, "LDA": 0.622, "PBE0": 0.623, "ωB97M-V": 0.624, "Hartree–Fock": 0.625}, {"member": "Xe", "r²SCAN": 0.627, "LDA": 0.625, "PBE0": 0.627, "ωB97M-V": 0.627, "Hartree–Fock": 0.628}, {"member": "Cs", "r²SCAN": 0.628, "LDA": 0.627, "PBE0": 0.628, "ωB97M-V": 0.629, "Hartree–Fock": 0.63, "MP2": 0.629, "CCSD(T)": 0.629}, {"member": "Ba", "r²SCAN": 0.629, "LDA": 0.627, "PBE0": 0.629, "ωB97M-V": 0.629, "Hartree–Fock": 0.631, "MP2": 0.63, "CCSD(T)": 0.63}, {"member": "La", "r²SCAN": 0.628, "LDA": 0.627, "PBE0": 0.628, "ωB97M-V": 0.629, "Hartree–Fock": 0.63, "MP2": 0.629, "CCSD(T)": 0.629}, {"member": "Lu", "r²SCAN": 0.633, "LDA": 0.633, "PBE0": 0.633, "ωB97M-V": 0.634, "Hartree–Fock": 0.634}, {"member": "Hf", "r²SCAN": 0.636, "LDA": 0.635, "PBE0": 0.636, "ωB97M-V": 0.636, "Hartree–Fock": 0.637}, {"member": "Ta", "r²SCAN": 0.639, "LDA": 0.638, "PBE0": 0.639, "ωB97M-V": 0.639, "Hartree–Fock": 0.64}, {"member": "W", "r²SCAN": 0.641, "LDA": 0.64, "PBE0": 0.641, "ωB97M-V": 0.642, "Hartree–Fock": 0.642}, {"member": "Re", "r²SCAN": 0.644, "LDA": 0.643, "PBE0": 0.644, "ωB97M-V": 0.644, "Hartree–Fock": 0.645}, {"member": "Os", "r²SCAN": 0.646, "LDA": 0.645, "PBE0": 0.646, "ωB97M-V": 0.646, "Hartree–Fock": 0.647}, {"member": "Ir", "r²SCAN": 0.648, "LDA": 0.647, "PBE0": 0.648, "ωB97M-V": 0.648, "Hartree–Fock": 0.649}, {"member": "Pt", "r²SCAN": 0.651, "LDA": 0.65, "PBE0": 0.651, "ωB97M-V": 0.651, "Hartree–Fock": 0.651}, {"member": "Au", "r²SCAN": 0.654, "LDA": 0.653, "PBE0": 0.654, "ωB97M-V": 0.654, "Hartree–Fock": 0.655}, {"member": "Hg", "r²SCAN": 0.658, "LDA": 0.657, "PBE0": 0.658, "ωB97M-V": 0.658, "Hartree–Fock": 0.658}, {"member": "Tl", "r²SCAN": 0.661, "LDA": 0.66, "PBE0": 0.661, "ωB97M-V": 0.661, "Hartree–Fock": 0.661}, {"member": "Pb", "r²SCAN": 0.664, "LDA": 0.663, "PBE0": 0.664, "ωB97M-V": 0.664, "Hartree–Fock": 0.665}, {"member": "Bi", "r²SCAN": 0.667, "LDA": 0.666, "PBE0": 0.667, "ωB97M-V": 0.667, "Hartree–Fock": 0.668}], "agreement": {"margin": 0.005, "all methods but Hartree–Fock": {"on_each_member's_sign": {"agree": 69, "disagree": 0}, "on_each_pair's_order": {"agree": 2265, "disagree": 0, "too_close_to_tell": 81}}, "all methods": {"on_each_member's_sign": {"agree": 69, "disagree": 0}, "on_each_pair's_order": {"agree": 2263, "disagree": 0, "too_close_to_tell": 83}}, "LDA against r²SCAN": {"on_each_member's_sign": {"agree": 69, "disagree": 0}, "on_each_pair's_order": {"agree": 2266, "disagree": 0, "too_close_to_tell": 80}, "mean_difference": -0.001, "mean_absolute_difference_as_percent_of_the_mean_size": 0.2, "mean_absolute_difference_in_changes_between_members_as_percent_of_their_mean_size": 0.3}, "PBE0 against r²SCAN": {"on_each_member's_sign": {"agree": 69, "disagree": 0}, "on_each_pair's_order": {"agree": 2269, "disagree": 0, "too_close_to_tell": 77}, "mean_difference": -8.7e-05, "mean_absolute_difference_as_percent_of_the_mean_size": 0.0, "mean_absolute_difference_in_changes_between_members_as_percent_of_their_mean_size": 0.1}, "ωB97M-V against r²SCAN": {"on_each_member's_sign": {"agree": 69, "disagree": 0}, "on_each_pair's_order": {"agree": 2268, "disagree": 0, "too_close_to_tell": 78}, "mean_difference": 0.000203, "mean_absolute_difference_as_percent_of_the_mean_size": 0.0, "mean_absolute_difference_in_changes_between_members_as_percent_of_their_mean_size": 0.3}, "MP2 against r²SCAN": {"on_each_member's_sign": {"agree": 45, "disagree": 0}, "on_each_pair's_order": {"agree": 950, "disagree": 0, "too_close_to_tell": 40}, "mean_difference": 0.000156, "mean_absolute_difference_as_percent_of_the_mean_size": 0.0, "mean_absolute_difference_in_changes_between_members_as_percent_of_their_mean_size": 0.2}, "CCSD(T) against r²SCAN": {"on_each_member's_sign": {"agree": 45, "disagree": 0}, "on_each_pair's_order": {"agree": 950, "disagree": 0, "too_close_to_tell": 40}, "mean_difference": 0.000222, "mean_absolute_difference_as_percent_of_the_mean_size": 0.0, "mean_absolute_difference_in_changes_between_members_as_percent_of_their_mean_size": 0.3}, "Hartree–Fock against r²SCAN": {"on_each_member's_sign": {"agree": 69, "disagree": 0}, "on_each_pair's_order": {"agree": 2266, "disagree": 0, "too_close_to_tell": 80}, "mean_difference": 0.000797, "mean_absolute_difference_as_percent_of_the_mean_size": 0.1, "mean_absolute_difference_in_changes_between_members_as_percent_of_their_mean_size": 0.4}}}]}